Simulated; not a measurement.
{"property": "formation energy and charge levels of a defect in a 2D semiconductor or insulator", "host": "monolayer phosphorene (black phosphorus)", "formula": "P", "defect": "the atoms of CH₃ on a site of P", "symbol": "CH₃_P", "series": ["Groups on a site of P, in monolayer phosphorene, with what is put in changing", "Monolayers with CH₃ on the site of an atom, with the host changing"], "method": "Plane-wave PAW DFT in our DFT code, on a free-standing monolayer that repeats only in its plane, with no symmetry and no vibrations. r²SCAN+rVV10 made 93 rough relaxations in a cell of 48 sites at one k-point, from different sites, remade bonds, random moves and net spins, and from the lowest neutral shapes among 120 relaxations in a learned potential. The search had no starts from the learned potential PET-MAD. In 3,051 other cases its starts gave a neutral form over 0.1 eV (4% of a typical gap) below the other first starts' in 1.0%, and such a form of another defect in 2.4%. That test covered only neutral states. r²SCAN+rVV10 relaxed the lowest few at each charge in the main cell of 144 sites at Γ, and HSE06, which has no dispersion here, relaxed the lowest few of those, and each charge's shape at the next. r²SCAN+rVV10 also tried HSE06's lowest. rev-vdW-DF2 relaxed only r²SCAN+rVV10's lowest, or failing that HSE06's. Each of these three functionals has its own lattice, which is held. Forces were brought under 0.025 eV/Å. The charges from −2 to +2 were tried. The screened hybrid is a single point on HSE06's structure. It is r²SCAN with a share of exact exchange that follows the sheet's calculated screening, from 7% at short range to 100% at long range. Spin–orbit coupling is only in the values that name it, which are single points with any moment along the normal. Each listed charge's lowest state in the main cell was tested by our DFT code's search for lower electronic states. A charged cell is corrected to a lone defect by our own form of the dielectric-slab correction (after Komsa and others, Phys. Rev. X 4, 031044), with r²SCAN+rVV10's static polarisabilities and the far atoms' potentials.", "lab_check_and_known_error": "This kind missed its lab check for levels, sites and ionisation energies, and passed it for the type of doping. The levels were measured by tunnelling in Mo and W dichalcogenides on substrates, while these sheets are free, and are themselves uncertain by 0.1 to 0.35 eV. With spin–orbit shifts added, HSE06's one-electron levels missed 21 measured depths by 0.30 eV on average (14% of the gap, against a mark of 10%), mostly by being shallower, and ordered 87% of clearly different pairs rightly. Its charge transition levels missed 12 by 0.29 eV (15%), the screened hybrid's by 0.27 (14%), and both ordered only 55% rightly. HSE06 had the measured type of doping in 24 of 26 cases, and the site, shape or spin in 10 of 14, some of them measured on thicker crystals, and two hosts' ionisation energies missed by 3% on average. Before doubtful measurements were set aside those were 25 of 29, 10 of 15 and, for three hosts, 6%. No formation energy was checked against a measurement. In r²SCAN+rVV10, and mostly in Mo and W dichalcogenides, a cell about twice as large moved formation energies and levels by 0.02 eV on average (under 1% of the mean energy or gap), though a shallow carrier's can move by 0.2. In that functional VASP repeated 49 formation energies to 0.02 eV on average (0.7% of their mean size), and 99 levels to under 0.01 eV (0.3% of the gap). In 59 cases from across this kind, a search with three times the starts found an HSE06 state that was over 0.1 eV lower (4% of a typical gap) at 10 of 195 charges, by up to 0.85 eV, though at none in a Mo or W dichalcogenide.", "definitions": "A defect counts as named while its guests stay near their sites and no other atom leaves its own by most of a bond. Other defects of the same atoms, such as swaps, weren't searched in full. Charge transition levels are thermodynamic, between the lowest shapes and spins found at each charge, and include the weakly screened energy of charging a sheet in vacuum. Of the band gaps, only the screened hybrid's and G₀W₀'s have that energy too, so a level just beyond another method's edge (a negative depth) can be inside a free sheet's gap. The screened hybrid's depths can be a few tenths of an eV too large, as its gap is mostly wider than G₀W₀'s and lacks spin–orbit coupling. A substrate or a dielectric would narrow the gap, and make donors and acceptors shallower. A carrier spreads over the cell if its mean weight on the outer half of the atoms is over 60% of that on all. A charge that is only such a carrier isn't counted, and a method that doesn't hold a charge has no value for its levels. A defect that is positive at mid-gap acts as a donor, and one that is negative as an acceptor, while a neutral one may still be a deep trap. There two charges are given where a level lies within 0.1 eV, and a neutral defect's spread carrier counts as given up. The screening length is 2π times the in-plane polarisability. One-electron levels are Kohn–Sham eigenvalues above that method's valence band, aligned by the far atoms with no charge correction. They're among the ten bands on either side of the last filled one, less those that spread over the cell. Without spin or spin–orbit coupling each holds two electrons. HSE06's solid reservoirs have r²SCAN+rVV10's cells, which are scaled to its own minimum unless they hold layers, chains or molecules. In a limit that is rich in one of the host's elements, the monolayer sets the other's, and no further compound is considered. A method in which the monolayer is unstable against its elements has no such limits. Heights count from the bent sheet, and nearest atoms are in Å from the defect's middle, with z along the normal. Moments are Hirshfeld's. A small v is a vacancy.", "notes": ["In r²SCAN+rVV10 the level to the charge +2 lies well inside the valence band, and isn't listed.", "At the charge +1, r²SCAN+rVV10 didn't hold a further hole at the defect.", "In HSE06 the level to the charge -2 lies well inside the conduction band, and isn't listed.", "In the screened hybrid the charge -1 is stable over less than 0.15 eV, which is within the method's error."], "host_values": {"lattice_constants_Å": {"HSE06": [3.284, 4.583], "r²SCAN+rVV10": [3.288, 4.587], "rev-vdW-DF2": [3.309, 4.541]}, "bonds_in_HSE06_Å": {"P–P": [2.2, 2.23]}, "band_gap_eV": {"HSE06": 1.6, "screened hybrid": 2.15, "r²SCAN+rVV10": 1.03, "rev-vdW-DF2": 0.78, "r²SCAN+rVV10 with spin–orbit coupling": 1.03, "G₀W₀ from r²SCAN, on HSE06's structure": 2.18}, "valence_band_from_the_vacuum_eV": {"HSE06": -5.46, "screened hybrid": -5.76, "r²SCAN+rVV10": -5.2, "rev-vdW-DF2": -5.16, "r²SCAN+rVV10 with spin–orbit coupling": -5.2}, "static_screening_length_in_r²SCAN+rVV10_Å": 32.4}, "formation_energy_when_neutral_eV": {"caution": "Some of these results are doubtful; see the notes after them.", "from graphite, H₂ gas and black P": {"HSE06": 0.55, "r²SCAN+rVV10": 0.58, "rev-vdW-DF2": 0.56}, "with P from the monolayer itself": {"HSE06": 0.56, "r²SCAN+rVV10": 0.67, "rev-vdW-DF2": 0.67}, "notes_on_the_results": {"caution": ["The defect bends or strains the whole cell, so its energies depend on the cell's size, and a substrate would change them."]}}, "charge_with_the_Fermi_level_at_mid_gap": {"HSE06": "0", "screened hybrid": "0", "r²SCAN+rVV10": "0", "rev-vdW-DF2": "0"}, "charges_stable_within_the_gap": {"HSE06": [0], "screened hybrid": [0, -1]}, "charge_transition_levels": [{"transition": "(0/-1)", "caution": "Some of these results are doubtful; see the notes after them.", "from_the_vacuum_eV": {"HSE06": -3.53, "screened hybrid": -3.67, "r²SCAN+rVV10": -3.72, "r²SCAN+rVV10 with spin–orbit coupling": -3.72}, "above_the_valence_band_eV": {"HSE06": 1.93, "screened hybrid": 2.08, "r²SCAN+rVV10": 1.48, "r²SCAN+rVV10 with spin–orbit coupling": 1.48}, "below_the_conduction_band_eV": {"HSE06": -0.34, "screened hybrid": 0.07, "r²SCAN+rVV10": -0.45, "r²SCAN+rVV10 with spin–orbit coupling": -0.45}, "notes_on_the_results": {"caution": ["At the charge -1 the carrier is lower when spread over the cell in r²SCAN+rVV10, where a higher state that holds it is counted."]}}], "agreement_of_the_methods": "HSE06, r²SCAN+rVV10 and rev-vdW-DF2 agree on the sign of the formation energy from the elements, and span 0.03 eV, or 5% of the largest. HSE06, screened hybrid, r²SCAN+rVV10 and rev-vdW-DF2 agree on its charge at mid-gap. From the vacuum, the 3 functionals' (0/-1) levels span 0.19 eV, or 12% of HSE06's gap.", "states": [{"charge": 0, "method": "HSE06", "net_spin_μB": 0, "structure": "One P lies 0.67 Å inwards and 0.73 Å sideways from a site of P, with 3 P at 2.21, 2.24 and 2.33 Å. One C lies 1.50 Å outwards and 1.14 Å sideways from a site of P, with 3 H at 1.09 Å and 1 P at 1.84 Å. From it, that site's other neighbours are 1 P at 4.31 Å. One H lies 1.77 Å beyond the sheet's outer plane of atoms, leaning from its nearest atom, with 1 C at 1.09 Å. One H lies 1.14 Å outwards and 0.41 Å sideways from a site of P, with 1 C at 1.09 Å. One H lies 2.41 Å beyond the sheet's outer plane of atoms, leaning from its nearest atom, with 1 C at 1.09 Å. Those two sites are 2.20 Å apart, in one plane of atoms. The sheet bends by 0.5 Å across the cell.", "Bader_charges_e": ["P -0.03", "C -0.54", "H +0.05", "H +0.03", "H +0.04"], "one_electron_levels_in_the_gap_eV": {"HSE06": [], "r²SCAN+rVV10 with spin–orbit coupling": []}, "nearest_atoms": ["P 1.21 0.07 0.33", "C -0.84 0.11 2.74", "H 0.01 0.77 2.94", "H -0.49 -0.82 2.30", "H -1.34 -0.11 3.69", "P -2.12 1.04 1.80", "P 3.13 -0.97 0.58", "P 1.44 1.59 -1.30", "P 0.20 -1.41 -1.15", "P -1.59 -2.69 -0.76", "P -1.73 1.40 -0.39", "P -3.53 -0.62 1.47", "P 4.67 0.60 0.79", "P 3.30 -1.81 -1.46", "P -1.61 -3.78 1.18"], "next_states_found": [{"higher_by_eV": {"HSE06": 0.1}, "net_spin_μB": 0, "structure": "One C lies 0.41 Å inwards and 0.45 Å sideways from a site of P, with 2 H at 1.08 Å and 2 P at 1.84 and 1.86 Å. From it, that site's other neighbours are 1 P at 3.48 Å. One H lies 0.85 Å beyond the sheet's outer plane of atoms, leaning from its nearest atom, with 1 P at 1.42 Å. One H lies 0.19 Å inwards and 0.62 Å sideways from a site of P, with 1 C at 1.08 Å. One H lies 0.36 Å outwards and 1.20 Å sideways from a site of P, with 1 C at 1.09 Å. The sheet bends by 0.4 Å across the cell."}]}, {"charge": -1, "method": "HSE06", "net_spin_μB": 1, "structure": "One C lies 1.43 Å outwards and 0.99 Å sideways from a site of P, with 3 H at 1.09 Å and 1 P at 1.84 Å. From it, that site's other neighbours are 2 P at 3.08 and 3.95 Å. One H lies 1.87 Å outwards and 1.27 Å sideways from a site of P, with 1 C at 1.09 Å. One H lies 0.93 Å outwards and 0.38 Å sideways from a site of P, with 1 C at 1.09 Å. One H lies 2.24 Å outwards and 1.37 Å sideways from a site of P, with 1 C at 1.09 Å. Around a taken site of P, P–P has closed from 3.50 to 3.04 Å. The sheet bends by 0.3 Å across the cell.", "largest_moments_μB": ["P 0.30", "P 0.25", "P 0.10"], "Bader_charges_e": ["C -0.55", "H +0.04", "H +0.05", "H +0.03"], "one_electron_levels_in_the_gap_eV": {"HSE06": ["0.85: up, filled, 98% on P", "0.06: down, filled, 99% on P", "0.11: down, filled, 98% on P"], "r²SCAN+rVV10 with spin–orbit coupling": ["0.75: filled"]}, "charge_correction_eV": 0.59, "nearest_atoms": ["C -0.28 0.24 2.60", "H 0.50 0.89 2.99", "H 0.16 -0.58 2.04", "H -0.86 -0.16 3.44", "P -1.52 1.25 1.69", "P 2.02 0.92 0.67", "P 0.56 -1.15 -1.00", "P -2.95 -0.37 1.30", "P -1.08 1.72 -0.49", "P 3.72 -0.40 0.79", "P -1.13 -3.47 1.10", "P -1.13 -2.56 -0.94"]}], "lowest_neutral_shapes_of_the_search": [{"method": "r²SCAN+rVV10, roughly, in the small cell", "above_the_lowest_eV": 0.0, "net_spin_μB": 0, "structure": "One P lies 0.71 Å inwards and 0.73 Å sideways from a site of P, with 3 P at 2.19, 2.25 and 2.34 Å. One C lies 1.44 Å outwards and 1.12 Å sideways from a site of P, with 3 H at 1.09 Å and 1 P at 1.85 Å. From it, that site's other neighbours are 1 P at 4.23 Å. One H lies 1.74 Å beyond the sheet's outer plane of atoms, leaning from its nearest atom, with 1 C at 1.09 Å. One H lies 1.02 Å outwards and 0.50 Å sideways from a site of P, with 1 C at 1.09 Å. One H lies 2.35 Å beyond the sheet's outer plane of atoms, leaning from its nearest atom, with 1 C at 1.09 Å. Those two sites are 2.20 Å apart, in one plane of atoms. The sheet bends by 0.4 Å across the cell."}, {"method": "r²SCAN+rVV10, roughly, in the small cell", "above_the_lowest_eV": 0.06, "net_spin_μB": 0, "structure": "One C lies 0.50 Å inwards and 0.40 Å sideways from a site of P, with 2 H at 1.08 and 1.10 Å and 2 P at 1.85 Å. From it, that site's other neighbours are 1 P at 3.45 Å. One H lies 0.85 Å beyond the sheet's outer plane of atoms, leaning from its nearest atom, with 1 P at 1.42 Å. One H lies 0.33 Å inwards and 0.68 Å sideways from a site of P, with 1 C at 1.08 Å. One H lies 0.28 Å outwards and 1.13 Å sideways from a site of P, with 1 C at 1.10 Å. The sheet bends by 0.2 Å across the cell."}, {"method": "r²SCAN+rVV10, roughly, in the small cell", "above_the_lowest_eV": 0.3, "net_spin_μB": 0, "structure": "One P lies 0.09 Å outwards and 1.22 Å sideways from a site of P, with 1 C at 1.86 Å and 2 P at 2.22 and 2.31 Å. From it, that site's other neighbours are 1 P at 3.62 Å. One C lies 0.20 Å inwards and 0.42 Å sideways from a site of P, with 2 H at 1.09 Å and 2 P at 1.86 Å. From it, that site's other neighbours are 1 P at 3.07 Å. One H lies 0.40 Å outwards and 0.91 Å sideways from a site of P, with 1 C at 1.09 Å. One H lies 0.26 Å outwards and 1.37 Å sideways from a site of P, with 1 C at 1.09 Å. One H lies 0.20 Å outwards and 1.18 Å sideways from a site of P, with 1 P at 1.42 Å. Those two sites are 2.20 Å apart, in one plane of atoms. The sheet bends by 0.2 Å across the cell."}, {"method": "r²SCAN+rVV10, roughly, in the small cell", "above_the_lowest_eV": 1.4, "net_spin_μB": 0, "structure": "One C lies 0.42 Å outwards and 0.98 Å sideways from a site of P, with 3 H at 1.09 Å and 1 P at 1.86 Å. From it, that site's other neighbours are 2 P at 3.36 Å. One H lies 0.80 Å outwards and 0.96 Å sideways from a site of P, with 1 C at 1.09 Å. One H lies 0.80 Å outwards and 1.00 Å sideways from a site of P, with 1 C at 1.09 Å. One H lies 0.91 Å beyond the sheet's outer plane of atoms, leaning from its nearest atom, with 1 C at 1.09 Å. The sheet bends by 0.3 Å across the cell."}], "run_times": ["r²SCAN+rVV10 single point in our DFT code (48 atoms): 12 s on 4 vCPUs (AMD EPYC).", "r²SCAN+rVV10 rough relaxations of the search, up to eight in turn, in our DFT code, 17 runs (51 atoms): 59 to 1,032 s each on 4 vCPUs (AMD EPYC 9755).", "relaxations with a learned potential, and not DFT (51 atoms): 9 s on one shared H100.", "r²SCAN+rVV10 single point in our DFT code, 5 runs (144 to 147 atoms): 41 to 212 s each on 16 vCPUs (AMD EPYC, AMD EPYC 9755, Intel Xeon 6975P-C).", "r²SCAN+rVV10 relaxation in our DFT code, 14 runs (147 atoms): 152 to 751 s each on 16 vCPUs (AMD EPYC 9755, Intel Xeon 6975P-C).", "HSE06 single point in our DFT code (144 atoms): 12 s on one H200.", "HSE06 relaxation in our DFT code, 10 runs (147 atoms): 17 to 42 s each on one H100.", "HSE06 search for a lower electronic state in our DFT code, 3 runs (147 atoms): 47 to 58 s each on one H100.", "r²SCAN+rVV10 search for a lower electronic state in our DFT code, 3 runs (147 atoms): 279 to 535 s each on 16 vCPUs (AMD EPYC 9755).", "screened hybrid single point in our DFT code (144 atoms): 36 s on one H200.", "screened hybrid single point with a search for a lower electronic state in our DFT code, 3 runs (147 atoms): 61 to 123 s each on one H100.", "rev-vdW-DF2 single point in our DFT code (144 atoms): 42 s on 16 vCPUs (AMD EPYC).", "rev-vdW-DF2 relaxation with a search for a lower electronic state in our DFT code, 3 runs (147 atoms): 256 to 861 s each on 16 vCPUs (AMD EPYC 9755).", "r²SCAN+rVV10 spin–orbit single point in our DFT code (144 atoms): 17 s on one H200.", "r²SCAN+rVV10 spin–orbit single point with a search for a lower electronic state in our DFT code, 3 runs (147 atoms): 18 to 33 s each on one H100.", "r²SCAN+rVV10 search for a lower electronic state in our DFT code, in which at least one calculation stopped for want of memory (147 atoms): 223 s on 16 vCPUs (Intel Xeon 6975P-C).", "r²SCAN+rVV10 search for a lower electronic state in our DFT code (147 atoms): 24 s on one H100."]}